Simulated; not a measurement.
{"molecule": "ZrF2(OH)2", "what": "The cross section and rate for the ionisation of difluorodihydroxozirconium by electrons, with its polarisability, in the gas", "formula": "H2F2O2Zr", "ligands": {"OH": "hydroxo"}, "about": "Each species is calculated as one molecule in vacuum, in its lowest form found. Molecules are chosen to fill series, and some have never been made.", "series": ["The ions of MF2(OH)2, in the gas", "The ions of Zr(OH)2X2, in the gas", "The ions of ZrF2X2, in the gas", "The ions of ZrFₙ(OH)2, in the gas", "The ions of ZrF₄₋ₙ(OH)ₙ, in the gas", "The ions of ZrF2(OH)ₙ, in the gas"], "method": {"structure": "The lowest form found of the neutral, a singlet, from starts that the learned potential OrbMol-v2 proposed. It was relaxed in ωB97X-D3(BJ), in PySCF.", "cross_section": "The binary-encounter-Bethe (BEB) model of Kim and Rudd (Phys. Rev. A 50, 3954), a formula with no fitted constant, on the binding and kinetic energies of Hartree–Fock orbitals from PySCF 2.15.1. Those are in def2-TZVP. The level with the largest share (100%) of the orbital that ωB97X-D3(BJ)'s ion lacks is moved to ωB97M-V's vertical ionisation energy, as is any that lies above that, and the others keep Hartree–Fock's energies, which are often too deep. The rates depend strongly on those levels, so they're rougher than the peak. It's the total over all the ions that a collision gives, but leaves out excitation followed by autoionisation. Orbitals of like energies are listed together. Atoms beyond Ne have that basis uncontracted, and SBKJC core potentials, after Huo and Kim (Chem. Phys. Lett. 319, 576). Ionisation from those cores is left out.", "on_G₀W₀'s_levels": "The same sum, on ωB97X-D3(BJ)'s orbitals in that basis, with their binding energies from PySCF's G₀W₀ (density-fitted, by analytic continuation), and with no level moved. Each estimates a band of the photoelectron spectrum, without spin–orbit coupling, though beyond about 20 eV a real band often breaks up into satellites. Levels that DFT puts deeper than 40 eV only keep DFT's energies, and are marked so. A level's make-up is Löwdin's, in the free atoms' orbitals.", "dipole_and_polarisability": "ωB97M-V without its VV10 term, in PySCF, with all electrons in x2c-TZVPPall and diffuse functions. The polarisability is the electronic part alone, from the dipole in small static fields."}, "checks_against_measurements": ["On 1 measured peak cross section of a transition metal's compound, BEB on Hartree–Fock's levels is off by 0.30 Å² (2.0%), but that is too few to judge. BEB on G₀W₀'s levels is off by 9.7%.", "The rates, and the cross sections away from the peak, aren't checked.", "On 23 measured first photoelectron bands of transition metals' compounds (mostly closed shells), G₀W₀ is off by a mean of 0.25 eV (2.6%) and at most 0.7 eV, which passes the limit of 5% that was set beforehand. Their deeper levels aren't checked.", "On 16 measured polarisabilities (of hydrides, halides, three metallocenes and OsO4), ωB97M-V is off by a mean of 0.31 Å³ (3.6%), which passes the limit of 6% that was set beforehand, as do its trends. It had no case like this one, so this counts as unchecked."], "vertical_ionisation_energy_eV": {"ωB97M-V": 12.2, "PBE0-D3(BJ)": 11.79, "r²SCAN-D4": 11.46, "B2GP-PLYP-D3(BJ)": 12.19, "CCSD(T)": 12.31}, "Hartree–Fock_orbitals_[binding_eV,kinetic_eV,electrons]": [[14.0, 59.4, 2, "moved to the ionisation energy"], [14.2, 58.9, 4], [14.5, 56.9, 2], [16.6, 81.3, 4], [17.0, 77.6, 4], [17.6, 80.0, 4], [19.1, 55.5, 4], [35.2, 73.9, 4], [39.5, 87.9, 2], [40.4, 91.6, 2], [43.6, 42.1, 2], [44.6, 58.7, 4], [70.4, 27.8, 2], [559.5, 794.4, 4], [714.4, 1013.4, 4]], "BEB_cross_section_Å²": {"15 eV": 0.236, "20 eV": 1.49, "30 eV": 4.19, "50 eV": 6.97, "70 eV": 8.18, "100 eV": 8.71, "200 eV": 7.85, "500 eV": 5.1, "1000 eV": 3.22}, "its_peak": {"eV": 108, "Å²": 8.72}, "BEB_rate_coefficient_for_Maxwellian_electrons_m³_per_s": {"kT = 2 eV": {"value": 4e-17, "with_the_methods'_highest_and_lowest_ionisation_energies": [3.9e-17, 5.1e-17]}, "kT = 3 eV": {"value": 5.5e-16, "with_the_methods'_highest_and_lowest_ionisation_energies": [5.4e-16, 6.3e-16]}, "kT = 5 eV": {"value": 5.5e-15, "with_the_methods'_highest_and_lowest_ionisation_energies": [5.4e-15, 5.9e-15]}, "kT = 10 eV": {"value": 4e-14, "with_the_methods'_highest_and_lowest_ionisation_energies": [4e-14, 4.1e-14]}}, "on_G₀W₀'s_levels": {"G₀W₀_levels_[binding_eV,kinetic_eV,electrons,make-up]": [[12.4, 61.4, 4, "92% O 2p"], [12.8, 61.4, 4, "80% O 2p"], [14.4, 82.3, 4, "94% F 2p"], [14.8, 75.8, 4, "80% F 2p"], [15.3, 79.3, 4, "84% F 2p"], [17.5, 57.0, 4, "67% O 2p"], [30.7, 75.1, 4, "71% O 2s"], [34.8, 103.0, 4, "80% F 2s"], [39.1, 43.0, 4, "88% Zr 4p"], [39.6, 47.6, 2, "81% Zr 4p"], [61.8, 27.8, 2, "97% Zr 4s", "DFT's"], [523.1, 793.8, 4, "100% O 1s", "DFT's"], [672.8, 1012.9, 4, "100% F 1s", "DFT's"]], "BEB_cross_section_Å²": {"15 eV": 0.542, "20 eV": 2.51, "30 eV": 5.58, "50 eV": 8.73, "70 eV": 9.99, "100 eV": 10.4, "200 eV": 9.22, "500 eV": 5.9, "1000 eV": 3.71}, "its_peak": {"eV": 100, "Å²": 10.4}, "BEB_rate_coefficient_for_Maxwellian_electrons_m³_per_s": {"kT = 2 eV": 7.9e-17, "kT = 3 eV": 9.7e-16, "kT = 5 eV": 8.5e-15, "kT = 10 eV": 5.4e-14}, "agreement": "Its first level, at 12.34 eV, is 1% above ωB97M-V's vertical ionisation energy. Its peak is 20% above that on Hartree–Fock's levels, and its rate at kT = 3 eV is 76% above theirs."}, "in_ωB97M-V": {"dipole_moment_D": 3.34, "mean_polarisability_Å³": 6.75}, "atoms_in_ωB97X-D3(BJ)_Å": "Zr 0.000 0.000 0.000; F 1.907 -0.092 -0.182; F -0.499 1.820 0.345; O -0.539 -1.090 1.479; H -0.870 -1.709 2.123; O -0.814 -0.577 -1.635; H -1.280 -0.962 -2.371", "run_times": ["ωB97X-D3(BJ) relaxations of a neutral species, with its vibrations, and its single points in four functionals and with spin–orbit coupling, and its ions at that structure, its Hartree–Fock orbitals and its dipole in small fields, in PySCF (7 atoms): 723 s on 4 vCPUs (AMD EPYC).", "ωB97X-D3(BJ) single points of a neutral and its cation, with the neutral's Hartree–Fock orbitals and G0W0 levels, in PySCF (7 atoms): 36 s on 4 vCPUs (Intel Xeon)."]}